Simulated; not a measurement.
{"formula": "Y3Mg2RhIr2In", "space_group": "Amm2", "property": "Bader charges", "method": {"name": "r²SCAN, with Bader's analysis of the density", "program": "our DFT code", "known_error": "In our tests on over 100 crystals, our DFT code's and VASP's mean charges of an element differed by 0.01 e in the median, and by about 0.3 e at most, in perchlorates, where our DFT code's match a calculation with all the electrons."}, "notes": ["A Bader charge is not an oxidation state: in a salt it's usually smaller, and in an alloy it also counts how the atoms share the space.", "Our own script averages the atoms' charges, and gives any maximum of the density on a bond between two like atoms of a non-metal or metalloid to those atoms.", "Electrons between the atoms, as in an electride, count as an atom's unless the density has a maximum there.", "The values leave out spin–orbit coupling."], "values": {"mean_charges_e": {"Y": 1.65, "Mg": 1.44, "Rh": -2.58, "Ir": -2.6, "In": -0.06}, "mean_basin_volumes_Å3": {"Y": 15.7, "Mg": 6.9, "Rh": 34.0, "Ir": 34.9, "In": 21.8}}, "structure": {"cell": {"a": 3.998, "b": 12.688, "c": 7.356}, "sites": [["Y", "2a", 0, 0, 0], ["Y", "4d", 0, 0.2049, 0.3776], ["Mg", "4e", 0.5, 0.1231, 0.7096], ["Rh", "2a", 0, 0, 0.5874], ["Ir", "4e", 0.5, 0.1683, 0.0824], ["In", "2b", 0.5, 0, 0.3387]], "relaxed_in": "r²SCAN", "starting_structure": "a calculated one from the Open Quantum Materials Database"}, "ground_state": {"method": "r²SCAN", "program": "our DFT code", "energy_above_hull_meV_per_atom": 24, "magnetic_order": "none"}, "run_times": {"this_property": ["Our DFT code, r²SCAN single point with Bader charges (9 atoms, 480 k-points): 41 s on 4 vCPUs (AMD EPYC)."]}}